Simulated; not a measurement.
{"formula": "NaIrF6", "space_group": "R-3", "property": "refractive index and optical absorption", "method": {"name": "r²SCAN by independent particles, moved to HSE06's gap, without excitons, local fields, phonons or spin–orbit coupling", "program": "dft", "known_error": "We have no test on magnets, and in our tests on 54 other crystals with direct gaps over 1.2 eV, it missed the refractive index measured below the gap by 3% on average."}, "notes": ["Spin–orbit coupling, which is left out, may change the gap and this spectrum.", "The onsets share the error of HSE06's gap. In our one test on a magnet of a 4d or 5d metal HSE06's gap was about 2 eV wider than the measured one, and in 44 magnetic insulators of 3d metals it missed by 0.7 eV on average.", "The remaining notes are on the crystal's structure and ground state.", "The magnetic orders were compared without spin–orbit coupling, which is strong on Ir, and can change which is lowest.", "r²SCAN can choose the wrong magnetic order, or give one to a crystal that really has none."], "caution": "Some of these results are doubtful; see the notes after them.", "values": {"refractive_index_at_long_wavelengths": 1.64, "electronic_permittivity": 2.68, "refractive_index_at_589_nm": 1.18, "refractive_index_at_589_nm_by_polarisation": {"across c": 1.13, "along c": 1.27}, "birefringence_at_long_wavelengths": 0.027, "birefringence_at_589_nm": 0.918, "abbe_number": null, "onset_of_direct_absorption_at_1_per_μm_eV": 1.99, "onset_above_band_gap_eV": 0.0, "onset_of_direct_absorption_at_10_per_μm_eV": 2.04, "direct_absorption_at_589_nm_per_μm": 8.9, "efficiency_of_an_ideal_solar_cell_0.5_μm_thick_by_direct_absorption_percent": 8.1}, "structure": {"cell": {"a": 5.196, "c": 14.889}, "sites": [["Na", "3a", 0, 0, 0], ["Ir", "3b", 0, 0, 0.5], ["F", "18f", 0.037, 0.3751, 0.2413]], "relaxed_in": "r²SCAN", "starting_structure": "a calculated one, made by putting other elements into a structure from the Materials Project or the Crystallography Open Database and relaxing it with the learned potential PET-OMat"}, "ground_state": {"method": "r²SCAN", "program": "dft", "energy_above_hull_meV_per_atom": 0, "magnetic_order": "antiferromagnetic", "kind_of_order_is_decided_in_this_method": false}, "notes_on_the_results": {"notes": ["Every transition is moved up by 1.51 eV, which makes the least direct gap 1.99 eV, as in HSE06. That is also its band gap.", "The transition across r²SCAN's least direct gap is forbidden or nearly so: its Kane energy 2|p|²/m is under 0.01 eV. No transition at that point up to 3.0 eV higher has a mean Kane energy of 1 eV. But absorption is strong just above that gap, so the transition across the least direct gap doesn't describe the edge.", "Some polarisation reaches 1 per μm at 1.99 eV, but from 2.64 to 3.08 eV none does, and only at 3.14 eV do they all. In between, the strongest absorption falls back to 0.00 per μm, at 2.28 eV.", "Up to 9 eV, the mean ε₂, smoothed by 0.1 eV, has 5 peaks, of which the lowest in energy and the most prominent are 0.74 at 2.1 eV, 0.33 at 3.2 eV, 4.4 at 5.6 eV and 0.44 at 6.9 eV.", "Light of 589 nm lies above the direct gap, so the index there is the real part of a complex one, which we haven't tested and which can change fast with the wavelength. The mean index doesn't rise from 656 nm to 486, where it is 1.77 and 1.72, so it has no Abbe number.", "The mean indices, the absorption, its onsets and the efficiency are from n and k averaged over the three principal polarisations, whose permittivities are the eigenvalues of the complex tensor. The electronic permittivity is the mean of those eigenvalues in the static limit, and so needn't be the mean index squared. At 589 nm the three polarisations have indices of 0.75, 1.13 and 1.67, and coefficients 4πk/λ of 14, 12 and 0.11 per μm. The calculated state has less symmetry than the space group, so the principal polarisations aren't those that the space group singles out, and this spectrum is that of one domain. A figure across c is from ε averaged over that plane. The onsets that are given for single polarisations are for linear ones, which needn't be these. Where the polarisations differ much, a real film or powder can be far from their mean, depending on its grains' size and orientation. Strong transitions at lower photon energies push at least one polarisation's ε₁ near or below zero there. Local fields and those transitions' lifetimes would move and weaken that resonance, so the values at this wavelength are only rough.", "Sunlight (AM1.5G) offers 14.9 mA/cm² above the band gap of 1.99 eV, of which a film 500 nm thick on a mirror, with no reflection at its front, absorbs 5.3. With only the radiative loss of a perfect absorber with that gap, a film's efficiency would be 8.1%. That is as uncertain as the absorption near the edge.", "The shift exceeds the gap that it corrects, so the strength of the absorption near the edge is uncertain. Where that absorption is strong, the index is uncertain too, even at long wavelengths. In a magnet one shift for all transitions is crude, and those within an ion's own shell, which colour many such crystals, are missing. Its magnetic order, with its orbitals, has less symmetry than the given structure, and so adds to any difference between polarisations. Domains, or warmth, would average that part out. If p, d or f levels of Ir form a band edge, spin–orbit coupling mixes them, which can brighten a weak or forbidden transition, though not one that parity forbids, and can shrink the spread between polarisations.", "The order of its spins splits polarisations that the given structure makes alike, so the spread of the onsets is unsure, and the birefringence may owe something to that order.", "The remaining notes are on the crystal's structure and ground state.", "The magnetic order is undecided, since the lowest states are too close to rank with confidence.", "A distortion to a lower symmetry strains the crystal by up to 0.8% and shifts atoms by up to 0.03 Å, which is averaged out in the structure that is given.", "Without a U, the gap in r²SCAN of a compound with moments on an open d shell can be several times too narrow.", "By the formula's charges, its Ir has four 5d electrons, and in an octahedron spin–orbit coupling usually leaves such an ion with no moment (J = 0). So the real crystal may well have no moments on Ir, and no order of them. In our tests K₂OsBr₆ and Ba₂YIrO₆ kept their moments even with the coupling, though both are really non-magnetic (Warzanowski et al., doi:10.1103/PhysRevB.108.125120, 2023; and Hammerath et al., arXiv:1707.06027, 2017)."]}, "run_times": {"this_property": ["HSE06 single point with band energies (16 atoms, 36 k-points, bands at 7 k-points, spin-polarised): 78 s on 16 vCPUs (Intel Xeon).", "r²SCAN single point with independent-particle optics (16 atoms, 168 k-points, 84-point k-mesh for the optics, 128 bands, k·p interpolation between the k-points, spin-polarised): 54 s on 16 vCPUs (Intel Xeon).", "r²SCAN single point with independent-particle optics (16 atoms, 168 k-points, 1 k-point for the optics, 29 empty bands, spin-polarised): 56 s on 16 vCPUs (Intel Xeon).", "Together these used 50 vCPU-minutes."]}}